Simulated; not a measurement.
{"formula": "SrLaAuSn", "space_group": "F-43m", "property": "band gap", "method": {"name": "HSE06, without phonons or spin–orbit coupling, but for the values that name the coupling", "program": "dft", "known_error": "In our tests HSE06 closed several narrow gaps, of up to 0.3 eV, and an optical one of 0.75 eV. A zero can also be false where the real crystal has a lower symmetry."}, "caution": "The crystal's structure or ground state is in some doubt; see the notes after the results.", "values": {"band_gap_eV": 0.0, "band_gap_with_spin_orbit_eV": 0.0}, "structure": {"cell": {"a": 7.819}, "sites": [["Sr", "4a", 0, 0, 0], ["La", "4b", 0.5, 0.5, 0.5], ["Au", "4c", 0.25, 0.25, 0.25], ["Sn", "4d", 0.75, 0.75, 0.75]], "relaxed_in": "r²SCAN", "starting_structure": "a calculated one from the Alexandria database"}, "ground_state": {"method": "r²SCAN", "program": "dft", "energy_above_hull_meV_per_atom": 51, "band_gap_eV": 0.0, "band_gap_with_spin_orbit_eV": 0.0, "magnetic_order": "none"}, "notes_on_the_results": {"notes": ["The valence and conduction bands overlap, by at least 0.04 eV.", "When HSE06 is made self-consistent with spin–orbit coupling, any gap is still under 0.05 eV.", "The remaining notes are on the crystal's structure and ground state.", "The ground state's bands, in r²SCAN, touch or overlap only slightly, and that functional can close a real gap."]}, "run_times": {"this_property": ["HSE06 single point with band energies (4 atoms, 5×5×5 k-mesh, bands at 3 k-points): 17 s on 16 vCPUs (Intel Xeon).", "HSE06+SOC single point with band energies (4 atoms, 5×5×5 k-mesh, bands at 2 k-points): 1.9 min on 16 vCPUs (AMD EPYC).", "Together these used 35 vCPU-minutes."]}}